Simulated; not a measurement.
{"material": "amorphous Hf₀.₇Ga₀.₃O₁.₈₅ on Si₃Ge", "family": "amorphous insulators on silicon, germanium and other cubic channels", "design": {"channel": "Si3Ge", "host": "Hf", "guest": "Ga", "share": 0.3, "nitrogen": 0}, "what": "one cell of amorphous Hf₀.₇Ga₀.₃O₁.₈₅", "formula": "Ga12Hf28O74", "method": "Quenched from the melt with the learned potential PET-MAD, which also gave the vibrations, and relaxed with its cell in r²SCAN (our DFT code). The gap with vibrations is from one snapshot, so its difference from the gap at rest is noisy. A gap is at Γ. It passes over one filled level for every 20 anions, and up to as many empty ones that are spread over fewer than ten atoms. The optical permittivity is from r²SCAN in VASP.", "check_against_measurements": {"summary": "This method failed its check, against internal photoemission from one group on 12 channels and photoemission from seven groups on silicon. Between channels, a change in the insulator's conduction edge over the channel's valence edge was 0.68 eV off (root mean square), where 0.5 was allowed and predicting no change gives 0.70. A change of insulator was 0.69 eV off for electrons, against 0.64, and 0.87 for holes, against 0.92. Without silica, both were about twice as far off as predicting no change. Against internal photoemission, the conduction edges of insulators other than silica lay 0.5 eV too low on silicon, on average, and 0.5 eV too high on germanium. Barriers for holes were 0.7 eV too high on average, and Al₂O₃'s and HfO₂'s on silicon 0.9 to 2.3 eV too high. Nine of the alloy channels weren't compared, SiGe among them. The channel's gap, which the barrier for electrons subtracts, is unchecked, as are the density, the permittivity and the bonds.", "properties": {}}, "caveats": ["By our own rule, a cell is partly crystallised if its cations' strongest Bragg peak is over half a perfect crystal's. Glassy ones have 0.15 to 0.4 of it, and some lie between.", "The hybrid's gaps of these glasses can miss those of real films by about 2 eV either way. Silica's is 9.9 eV against a measured 8.9 (Afanas'ev and Stesmans, 2000)."], "quench_ps": 13.8, "partly_crystallised": false, "density_g_cm3": 7.996, "optical_permittivity_zz": 3.961, "gap_ev": {"r2scan": 4.289, "hse06": 5.386, "dielectric_dependent_pbe0": 6.157, "dielectric_dependent_pbe0_with_vibrations": 5.964}, "cations": {"Ga": {"anions_around": 4.417, "median_bond_angstrom": 1.884}, "Hf": {"anions_around": 6.5, "median_bond_angstrom": 2.111}}, "largest_force_left_ev_angstrom": 0.041, "structure_from_learned_potential": {"lattice_angstrom": [[11.362, 0.0, 0.0], [0.0, 11.362, 0.0], [0.0, 0.0, 11.362]], "sites_fractional": [["Hf", 0.9856, 0.8243, 0.2297], ["Ga", 0.4039, 0.0246, 0.373], ["Ga", 0.2029, 0.7351, 0.6432], ["Ga", 0.8519, 0.7641, 0.659], ["Hf", 0.7182, 0.2114, 0.9503], ["O", 0.2411, 0.0973, 0.3903], ["O", 0.0419, 0.8209, 0.4095], ["O", 0.6815, 0.2365, 0.1489], ["Hf", 0.7605, 0.9284, 0.0848], ["O", 0.6662, 0.3273, 0.8161], ["O", 0.5224, 0.7787, 0.8642], ["O", 0.1211, 0.9864, 0.5608], ["Hf", 0.278, 0.8183, 0.1507], ["O", 0.3028, 0.5287, 0.5572], ["O", 0.6476, 0.0013, 0.2274], ["O", 0.3312, 0.6603, 0.2372], ["O", 0.7464, 0.8714, 0.9098], ["O", 0.9156, 0.9938, 0.2668], ["O", 0.4103, 0.9789, 0.8215], ["Ga", 0.0328, 0.9734, 0.7045], ["O", 0.3958, 0.7545, 0.0324], ["Hf", 0.466, 0.3587, 0.8591], ["Ga", 0.0078, 0.6661, 0.4533], ["Hf", 0.1935, 0.9139, 0.4204], ["O", 0.4605, 0.5032, 0.9821], ["O", 0.3978, 0.4528, 0.3357], ["Hf", 0.9464, 0.3027, 0.7355], ["O", 0.1806, 0.6598, 0.8977], ["O", 0.977, 0.4459, 0.1252], ["Ga", 0.7081, 0.5417, 0.7353], ["O", 0.9307, 0.2265, 0.2097], ["Hf", 0.3508, 0.6202, 0.4128], ["Hf", 0.2154, 0.4872, 0.9082], ["O", 0.699, 0.6989, 0.6736], ["O", 0.609, 0.0251, 0.0155], ["O", 0.7725, 0.5175, 0.2484], ["O", 0.9068, 0.2292, 0.8881], ["Hf", 0.5556, 0.6566, 0.9908], ["O", 0.3673, 0.0782, 0.0988], ["Hf", 0.4394, 0.0783, 0.6627], ["O", 0.0864, 0.3392, 0.6358], ["Hf", 0.7954, 0.5169, 0.433], ["O", 0.7022, 0.4599, 0.5738], ["Hf", 0.9108, 0.4753, 0.9515], ["Hf", 0.4023, 0.5001, 0.16], ["O", 0.4005, 0.3122, 0.1569], ["O", 0.5457, 0.4909, 0.7326], ["O", 0.2346, 0.3157, 0.4704], ["O", 0.5347, 0.2346, 0.9737], ["Hf", 0.3314, 0.2792, 0.3293], ["Hf", 0.2614, 0.2067, 0.0643], ["O", 0.6839, 0.8823, 0.4931], ["O", 0.0993, 0.1273, 0.0609], ["O", 0.9379, 0.6425, 0.9951], ["O", 0.232, 0.4954, 0.0908], ["O", 0.5855, 0.9462, 0.68], ["Hf", 0.7276, 0.034, 0.6267], ["O", 0.3424, 0.7132, 0.7243], ["O", 0.3531, 0.8926, 0.2973], ["O", 0.1482, 0.8434, 0.7526], ["O", 0.8627, 0.6773, 0.5228], ["O", 0.7902, 0.3391, 0.3793], ["O", 0.9339, 0.8599, 0.0585], ["O", 0.0195, 0.1861, 0.4237], ["O", 0.5956, 0.1506, 0.5738], ["O", 0.4687, 0.1585, 0.3174], ["O", 0.7943, 0.0843, 0.4624], ["O", 0.7971, 0.8096, 0.2519], ["Hf", 0.0584, 0.7938, 0.9255], ["Hf", 0.5327, 0.1418, 0.138], ["Hf", 0.8143, 0.3501, 0.1922], ["O", 0.8568, 0.4634, 0.7718], ["O", 0.9685, 0.6498, 0.2885], ["O", 0.2594, 0.7621, 0.4867], ["O", 0.0596, 0.4162, 0.8739], ["O", 0.7805, 0.3771, 0.0152], ["O", 0.6702, 0.6489, 0.392], ["Ga", 0.9756, 0.095, 0.9599], ["Hf", 0.3366, 0.821, 0.8682], ["Hf", 0.1389, 0.4617, 0.5225], ["Hf", 0.0556, 0.1238, 0.2535], ["O", 0.9235, 0.74, 0.8014], ["O", 0.0133, 0.9692, 0.8684], ["O", 0.1357, 0.9381, 0.2407], ["O", 0.8298, 0.0803, 0.0307], ["O", 0.5515, 0.598, 0.1662], ["O", 0.8141, 0.2478, 0.6221], ["O", 0.28, 0.139, 0.6655], ["O", 0.121, 0.7261, 0.1396], ["O", 0.1735, 0.5414, 0.3593], ["O", 0.2127, 0.8781, 0.9887], ["Hf", 0.1506, 0.1722, 0.5616], ["Ga", 0.6266, 0.7323, 0.5264], ["Ga", 0.6975, 0.6625, 0.2287], ["Hf", 0.7576, 0.9559, 0.3515], ["O", 0.0926, 0.6285, 0.5942], ["O", 0.8781, 0.9254, 0.649], ["O", 0.4698, 0.2599, 0.7125], ["O", 0.2989, 0.3117, 0.9303], ["O", 0.1912, 0.2537, 0.2246], ["O", 0.3319, 0.4735, 0.7821], ["O", 0.4, 0.9804, 0.5232], ["Ga", 0.4148, 0.5734, 0.6728], ["Ga", 0.8681, 0.2262, 0.4604], ["O", 0.97, 0.4836, 0.4595], ["O", 0.7059, 0.5978, 0.8964], ["Ga", 0.8096, 0.7225, 0.9256], ["Hf", 0.0926, 0.5561, 0.1998], ["Hf", 0.6343, 0.3088, 0.6482], ["Hf", 0.5942, 0.9442, 0.8547], ["O", 0.4823, 0.6585, 0.5317], ["O", 0.7032, 0.0922, 0.8009], ["O", 0.0198, 0.1395, 0.6894], ["O", 0.6936, 0.7416, 0.0766]]}, "structure_after_r2scan": {"lattice_angstrom": [[11.346, 0.011, -0.121], [0.011, 11.088, -0.128], [-0.121, -0.128, 11.588]], "sites_fractional": [["Hf", 0.9872, 0.8243, 0.2249], ["Ga", 0.4103, 0.0207, 0.3788], ["Ga", 0.2042, 0.7423, 0.6381], ["Ga", 0.8591, 0.7611, 0.6549], ["Hf", 0.7118, 0.2099, 0.9496], ["O", 0.2465, 0.0981, 0.3967], ["O", 0.0367, 0.8289, 0.4045], ["O", 0.6745, 0.2409, 0.1566], ["Hf", 0.7611, 0.9292, 0.0859], ["O", 0.6627, 0.3288, 0.8202], ["O", 0.5164, 0.7746, 0.8666], ["O", 0.1233, 0.9843, 0.5628], ["Hf", 0.2789, 0.8235, 0.1484], ["O", 0.3002, 0.5319, 0.5549], ["O", 0.6461, 0.0001, 0.2259], ["O", 0.3247, 0.655, 0.2357], ["O", 0.746, 0.8642, 0.9139], ["O", 0.9081, 0.9975, 0.2564], ["O", 0.413, 0.9794, 0.8201], ["Ga", 0.0384, 0.9741, 0.709], ["O", 0.3963, 0.7591, 0.0357], ["Hf", 0.4662, 0.357, 0.8589], ["Ga", 0.0028, 0.6704, 0.4453], ["Hf", 0.192, 0.9164, 0.4202], ["O", 0.4526, 0.5044, 0.9822], ["O", 0.4025, 0.4508, 0.336], ["Hf", 0.9514, 0.3052, 0.7364], ["O", 0.1895, 0.6637, 0.8981], ["O", 0.9834, 0.4473, 0.1222], ["Ga", 0.7055, 0.5425, 0.7378], ["O", 0.9307, 0.2346, 0.2113], ["Hf", 0.3515, 0.6184, 0.4122], ["Hf", 0.2213, 0.4855, 0.9061], ["O", 0.7048, 0.7001, 0.6733], ["O", 0.612, 0.0272, 0.0128], ["O", 0.7764, 0.5238, 0.2544], ["O", 0.9093, 0.2404, 0.8906], ["Hf", 0.5543, 0.6595, 0.9956], ["O", 0.3637, 0.0716, 0.0969], ["Hf", 0.4405, 0.0736, 0.6649], ["O", 0.0814, 0.3443, 0.6293], ["Hf", 0.7874, 0.5171, 0.436], ["O", 0.7016, 0.4588, 0.5764], ["Hf", 0.9157, 0.4613, 0.9564], ["Hf", 0.4038, 0.4951, 0.1605], ["O", 0.4008, 0.3046, 0.1596], ["O", 0.5444, 0.4896, 0.7306], ["O", 0.237, 0.3159, 0.473], ["O", 0.5332, 0.2359, 0.9758], ["Hf", 0.3311, 0.2767, 0.3337], ["Hf", 0.2611, 0.2072, 0.0652], ["O", 0.6819, 0.8857, 0.49], ["O", 0.0961, 0.1317, 0.0637], ["O", 0.9374, 0.6378, 0.9846], ["O", 0.2334, 0.4854, 0.0862], ["O", 0.5902, 0.9345, 0.6805], ["Hf", 0.7282, 0.0291, 0.6242], ["O", 0.3408, 0.7159, 0.7224], ["O", 0.3533, 0.8894, 0.2992], ["O", 0.1536, 0.8486, 0.7545], ["O", 0.8584, 0.6838, 0.5136], ["O", 0.786, 0.3368, 0.3805], ["O", 0.9331, 0.8586, 0.0577], ["O", 0.0196, 0.1856, 0.4235], ["O", 0.5958, 0.1461, 0.5748], ["O", 0.4696, 0.1548, 0.3181], ["O", 0.7994, 0.08, 0.4654], ["O", 0.8021, 0.8036, 0.2574], ["Hf", 0.0594, 0.7952, 0.9287], ["Hf", 0.5311, 0.1398, 0.1394], ["Hf", 0.8081, 0.3532, 0.1951], ["O", 0.8536, 0.4646, 0.7767], ["O", 0.981, 0.6497, 0.2822], ["O", 0.2583, 0.7637, 0.4848], ["O", 0.0647, 0.4147, 0.869], ["O", 0.7773, 0.3764, 0.0207], ["O", 0.6584, 0.6488, 0.3941], ["Ga", 0.9736, 0.1009, 0.9603], ["Hf", 0.3331, 0.8206, 0.8703], ["Hf", 0.1355, 0.4641, 0.5173], ["Hf", 0.0532, 0.1278, 0.2524], ["O", 0.9311, 0.7383, 0.7952], ["O", 0.0108, 0.9706, 0.8701], ["O", 0.1344, 0.9421, 0.2409], ["O", 0.8292, 0.0849, 0.0274], ["O", 0.5537, 0.5875, 0.1666], ["O", 0.8154, 0.2456, 0.6252], ["O", 0.2823, 0.1386, 0.6654], ["O", 0.1223, 0.7266, 0.1308], ["O", 0.1778, 0.5328, 0.3577], ["O", 0.2115, 0.884, 0.9892], ["Hf", 0.1531, 0.1737, 0.5631], ["Ga", 0.6231, 0.7362, 0.5307], ["Ga", 0.6909, 0.6665, 0.2345], ["Hf", 0.7574, 0.955, 0.349], ["O", 0.0891, 0.6378, 0.5858], ["O", 0.8827, 0.9263, 0.6506], ["O", 0.472, 0.2555, 0.7135], ["O", 0.3014, 0.3059, 0.9295], ["O", 0.1927, 0.2531, 0.2278], ["O", 0.331, 0.4698, 0.7784], ["O", 0.4036, 0.9744, 0.5241], ["Ga", 0.4123, 0.5725, 0.672], ["Ga", 0.8683, 0.2271, 0.4636], ["O", 0.9661, 0.4883, 0.453], ["O", 0.6981, 0.6019, 0.897], ["Ga", 0.8158, 0.7167, 0.9074], ["Hf", 0.1049, 0.5547, 0.1979], ["Hf", 0.6351, 0.3075, 0.6529], ["Hf", 0.5951, 0.9395, 0.8523], ["O", 0.4806, 0.6589, 0.5363], ["O", 0.7011, 0.0909, 0.7998], ["O", 0.0282, 0.1417, 0.6951], ["O", 0.6732, 0.7556, 0.0922]]}, "run_times": ["r²SCAN and HSE06 on the channel's crystal in our DFT code (8 atoms): 120 s on 16 vCPUs (Intel Xeon).", "melt, quench and vibrations of the glass with PET-MAD, 6 runs (114 atoms): 1,248 to 3,515 s each on 4 vCPUs (AMD EPYC, Intel Xeon).", "r²SCAN relaxation of the glass in our DFT code, 6 runs (114 atoms): 141 to 385 s each on 16 vCPUs (AMD EPYC).", "levels of the glass in our DFT code, once with HSE06 and twice with dielectric-dependent PBE0, 6 runs (114 atoms): 635 to 1,113 s each on 16 vCPUs (AMD EPYC, Intel Xeon).", "melt and quench of the insulator on the channel with PET-MAD, 10 runs (218 atoms): 560 to 1,276 s each on 16 vCPUs (AMD EPYC, Intel Xeon).", "r²SCAN relaxation of the stack in our DFT code, 10 runs (218 atoms): 152 to 430 s each on 16 vCPUs (AMD EPYC, Intel Xeon)."]}